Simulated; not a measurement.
{"material": "amorphous In₈₈Sn₁₂ oxide", "nominal_atomic_percent": {"In": 34.38, "O": 60.94, "Sn": 4.69}, "how_its_cells_were_made": "The learned potential PET-MAD-S 1.6 cooled 6 melts of about 99 atoms (starting temperature 3200 to 3500 K) at 70 to 660 K/ps, with its pressure corrected to DFT's, to 45% of their starting temperature, and then to 300 K in a few ps. VASP, in r²SCAN+rVV10 without spin, then relaxed each glass's atoms and volume at 0 K. Springs kept the hot anions from pairing. So fast a quench leaves more disorder than a real glass has, and the composition may really crystallise or unmix.", "cell": "Number 6 of 6. One cell's values scatter about the glass's.", "atoms_in_the_cell": {"In": 34, "O": 61, "Sn": 5}, "structure": {"method": "A learned potential's quench, last relaxed in r²SCAN+rVV10 by our DFT code.", "cubic_cell_side_angstrom": 10.975, "positions_angstrom": {"In": [[7.72, 0.71, 10.05], [9.19, 1.53, 5.39], [2.93, 7.17, 7.74], [6.46, 2.37, 3.54], [4.73, 0.31, 0.56], [10.96, 6.86, 8.66], [5.43, 5.1, 7.76], [10.91, 3.54, 10.8], [9.22, 7.86, 3.7], [9.24, 1.23, 2.22], [5.11, 9.9, 7.01], [3.79, 0.31, 3.66], [5.89, 3.39, 10.41], [3.6, 4.16, 5.2], [0.89, 9.91, 3.25], [0.91, 6.7, 5.0], [6.84, 9.94, 4.52], [3.15, 5.13, 10.37], [10.64, 0.96, 8.56], [0.97, 9.81, 6.39], [6.08, 5.68, 2.23], [7.0, 9.17, 1.17], [2.23, 9.97, 9.45], [8.59, 6.43, 6.41], [8.8, 6.13, 10.95], [3.85, 7.45, 4.69], [8.41, 9.42, 7.45], [0.56, 4.06, 7.52], [1.63, 1.27, 0.6], [3.64, 3.51, 2.12], [1.07, 2.04, 4.57], [0.75, 6.93, 1.56], [2.99, 2.03, 8.25], [9.94, 9.35, 10.94]], "O": [[3.2, 0.91, 10.22], [2.3, 8.06, 5.95], [6.13, 10.12, 10.36], [10.75, 6.28, 3.3], [4.69, 1.68, 2.2], [8.49, 5.87, 4.46], [4.97, 9.89, 2.17], [7.47, 4.99, 7.4], [1.82, 5.61, 8.68], [9.83, 2.73, 7.24], [10.84, 5.86, 6.61], [2.32, 8.27, 2.94], [6.94, 2.29, 8.5], [7.5, 8.67, 3.03], [2.55, 5.68, 4.28], [1.14, 8.55, 8.25], [3.58, 9.16, 10.86], [2.29, 0.08, 2.13], [2.65, 6.59, 0.81], [0.52, 10.74, 10.45], [2.01, 3.04, 6.43], [4.85, 9.33, 5.04], [8.05, 5.91, 1.94], [10.06, 10.94, 6.65], [7.47, 2.68, 5.51], [1.05, 2.66, 9.14], [10.89, 2.1, 1.33], [10.78, 7.34, 10.68], [4.61, 0.85, 7.64], [4.23, 3.71, 9.14], [10.94, 8.64, 4.82], [7.84, 0.64, 3.73], [5.61, 7.55, 0.56], [4.28, 6.15, 6.37], [10.34, 5.01, 1.15], [4.87, 4.64, 0.79], [4.52, 6.47, 9.16], [2.19, 3.54, 0.58], [9.11, 10.45, 9.13], [4.92, 3.45, 6.58], [4.87, 7.1, 3.0], [8.19, 3.1, 2.48], [2.01, 0.01, 4.88], [6.38, 1.66, 0.28], [8.21, 8.11, 10.82], [3.81, 9.01, 8.34], [7.52, 4.63, 10.1], [9.13, 7.54, 8.05], [5.31, 1.09, 4.83], [10.58, 0.66, 3.81], [8.13, 8.44, 5.59], [10.35, 3.32, 4.38], [7.03, 10.89, 6.56], [2.82, 2.7, 3.83], [9.32, 2.24, 9.87], [10.54, 8.78, 2.01], [8.54, 10.76, 0.88], [5.23, 4.17, 3.53], [1.64, 0.3, 7.85], [6.42, 8.54, 8.03], [10.09, 4.86, 9.19]], "Sn": [[5.31, 8.33, 9.68], [9.4, 4.65, 3.08], [8.5, 3.64, 8.55], [6.08, 1.81, 6.64], [3.84, 8.14, 1.6]]}}, "density": {"method": "The volume that VASP's r²SCAN+rVV10 gave after the learned potential's quench.", "known_error": "It was 4% from the measured density (root mean square) in 45 oxide glasses and dense films.", "g_per_cm3": 6.87}, "thermal_conductivity": {"method": "Calculated by the harmonic theory of Allen and Feldman, in r²SCAN+rVV10 without spin, by our plane-wave PAW DFT code. That relaxed the cell's atoms again at its volume, to 0.003 eV/Å, and found its force constants by perturbation theory, at 500 eV and Γ. They were interpolated to 4×4×4 wavevectors, with the long-ranged forces of the Born charges. A mode's diffusivity sums its couplings to the others by the heat flux, and we gave that sum's delta function a Gaussian's standard deviation of 1 meV, which is four spacings of the lower half of the modes. The modes have Bose–Einstein statistics, and the structure is frozen at every temperature. Anharmonicity, the long free paths of sound waves, any electrons' heat and a film's interfaces are left out.", "known_error": "It usually reads low, and it failed its check on films. For about 55 bulk oxide glasses at room temperature, it gave a median 0.8 of the measured value, and 0.65 to 1.1 for eight in ten. About a quarter of those were measured as diffusivities, which we multiplied by our own heat capacities. For 19 oxide and nitride films the median was 0.8 too, but that range was 0.5 to 1.6, and it predicted the changes between one laboratory's films no better than assuming none. In–Zn and In–Ga–Zn oxides read 0.45 to 0.75, and no oxide of Hf or Zr could be checked. Other temperatures are nearly unchecked, and the cold values can be much lower still, as Si₃N₄'s was at 100 K.", "at_300_k_w_per_m_k": 0.797, "along_x_y_and_z_at_300_k_w_per_m_k": [0.809, 0.787, 0.794], "by_temperature_w_per_m_k": {"100 K": 0.442, "150 K": 0.584, "200 K": 0.683, "250 K": 0.751, "300 K": 0.797, "400 K": 0.852, "500 K": 0.881, "600 K": 0.898}}, "dielectric_response": {"method": "Perturbation theory in r²SCAN+rVV10 by our DFT code, on a shifted 2×2×2 mesh, with the ions' part from the harmonic modes at Γ. One soft mode can dominate that part in a cell.", "known_error": "These weren't themselves checked against measurements. In 356 oxide cells both constants were a median 2% above those of a method in VASP, whose static constant erred by about 25% against measured oxides. That one was 1.6 to 1.8 times too high for five of nine films with much La or Zr, and only 0.4 to 0.6 of the four highest measured constants, those of Nb₂O₅, SrTa₂O₆, LaLuO₃ and a bismuth borate.", "electronic_dielectric_constant": 4.46, "static_dielectric_constant": 15.4, "mean_born_charges_e": {"In": 3.27, "O": -2.16, "Sn": 4.05}}, "notes_on_the_results": {"remarks": ["3 of the 6 melts showed Bragg peaks at first, and ended amorphous only when cooled again, faster."]}, "run_times": ["r²SCAN+rVV10 relaxation, perturbation theory with a field and Allen–Feldman sums in our DFT code (100 atoms): 691 s on 16 vCPUs (AMD EPYC)."]}